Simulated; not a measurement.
{"formula": "Ag2ZnSiS4", "space_group": "Pc", "property": "Pockels effect", "method": {"name": "r²SCAN perturbation theory for χ⁽²⁾, the Raman tensors, the Born charges and the vibrations at Γ, in a clamped cell at 0 K and at low optical frequency", "program": "The DFT code, with our own scripts for combining those by Veithen, Gonze and Ghosez's formula", "known_error": "In our tests on ten bulk crystals with gaps over 1.5 eV in r²SCAN, a main entry was typically 16% from the measured one and 0.6 to 1.3 times it, but three or four times off against films of AlN and GaN, and other entries were rougher."}, "notes": ["r is in Voigt's notation, with x along a, y along b and z normal to both. Symmetry gives the entries that aren't listed, and all change sign in the inverted crystal.", "Each largest value is over all polarisations of the light and directions of the field. The field's sense, which isn't given, is the one that makes r positive, and its parts' signs follow that.", "A field E changes the refractive index n by −n³rE/2.", "The electrons' and the ions' parts are given for the six largest entries only.", "The remaining notes are on the crystal's structure and ground state.", "r²SCAN puts Cu's and Ag's filled d levels too high, so such a compound's gap is typically 0.6 to 1.1 eV too narrow, and can close."], "structure": {"cell": {"a": 6.427, "b": 6.551, "c": 10.162, "beta": 128.79}, "sites": [["Ag", "2a", 0, 0.1533, 0], ["Ag", "2a", 0.2337, 0.3202, 0.7472], ["Zn", "2a", 0.7421, 0.3143, 0.2419], ["Si", "2a", 0.4978, 0.1838, 0.4949], ["S", "2a", 0.1528, 0.1996, 0.4813], ["S", "2a", 0.4096, 0.3156, 0.2731], ["S", "2a", 0.6123, 0.1267, 0.0072], ["S", "2a", 0.8165, 0.3403, 0.7187]], "relaxed_in": "r²SCAN", "starting_structure": "a calculated one from the Materials Project"}, "values": {"largest_r_pm_per_V": 2.83, "largest_n3r_pm_per_V": 41.3, "largest_n3r_over_the_permittivity_along_the_field_pm_per_V": 4.79, "of_the_largest_r": {"light_polarised": "along a", "field": "at θ = 79° from z and φ = 180° from x", "electrons_part_pm_per_V": 1.59, "ions_part_pm_per_V": 1.24, "clamped_permittivity_along_the_field": 8.63, "vibrations_that_give_most": [{"frequency_cm-1": 182, "part_pm_per_V": 0.65, "kinetic_energy": "43% on S, 28% on Zn, 16% on Si and 12% on Ag"}, {"frequency_cm-1": 310, "part_pm_per_V": 0.31, "kinetic_energy": "80% on S and 13% on Zn"}]}, "r_pm_per_V": {"r11": 2.78, "r21": -1.48, "r62": -1.43, "r53": -1.39, "r31": -1.36, "r23": 0.72, "r13": -0.54, "r42": 0.54, "r51": -0.34, "r33": 0.32}, "electrons_parts_pm_per_V": {"r11": 1.54, "r21": -0.64, "r62": -0.61, "r53": -0.58, "r31": -0.59, "r23": 0.61}, "ions_parts_pm_per_V": {"r11": 1.24, "r21": -0.84, "r62": -0.82, "r53": -0.82, "r31": -0.77, "r23": 0.1}, "refractive_indices_for_light_polarised": {"along b": 2.377, "at θ = 5° from z and φ = 180° from x": 2.412, "at θ = 85° from z and φ = 0° from x": 2.443}}, "ground_state": {"method": "r²SCAN", "program": "dft", "energy_above_hull_meV_per_atom": 0, "magnetic_order": "none"}, "notes_on_the_results": {"notes": ["The electrons' response keeps r²SCAN's own gap, which is about 2.2 eV on its k-mesh, though a mesh can miss the band edges. The cell is clamped, as above its acoustic resonances, so the part that a piezoelectric strain adds is left out.", "The product n³r is largest for about the same light and field as r.", "The ratio of n³r to the clamped permittivity along the field is largest for about the same light and field as r."]}, "run_times": {"this_property": ["r²SCAN DFPT Raman tensors and χ⁽²⁾ with their ground state (16 atoms, 48 k-points, 480-point k-mesh for the field's response in a reduced basis): 61 min on 16 vCPUs (AMD EPYC).", "r²SCAN DFPT Γ-point phonons, permittivity and Born charges with their ground state (16 atoms, 48 k-points, 384-point k-mesh for the field's response in a reduced basis): 14 min on 16 vCPUs (AMD EPYC).", "Together these used 20 vCPU-hours."]}}